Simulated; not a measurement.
{"formula": "Sr3Zn3In2", "space_group": "Cmcm", "property": "electric field gradients and quadrupole couplings", "method": {"name": "r²SCAN", "program": "dft", "known_error": "In our tests on 74 crystals, 83 quadrupole couplings of various elements lay typically 10% from the measured ones, and within 25% four times in five, though small ones can be far off."}, "notes": ["The gradients are for atoms at rest. Vzz is the tensor's principal value of largest size. A coupling is the size of eQVzz/h, for the isotope's tabulated quadrupole moment Q (Stone, IAEA, INDC(NDS)-0833, 2021). A site's number counts its element's sites in the structure's order.", "Spin–orbit coupling is left out, which can move the gradients at and beside In. In our tests it moved some heavy elements' by next to nothing, and Bi's in Bi₂Se₃ by over half."], "caution": "Some of these results are doubtful; see the notes after them.", "values": {"sites": {"Sr1": {"Vzz_1e21_V_per_m2": -2.69, "asymmetry": 0.53, "isotope": "87Sr", "quadrupole_coupling_size_MHz": 19.8, "highest_NQR_line_MHz": 3.23}, "Sr2": {"Vzz_1e21_V_per_m2": 2.36, "asymmetry": 0.24, "isotope": "87Sr", "quadrupole_coupling_size_MHz": 17.4, "highest_NQR_line_MHz": 2.89}, "Zn1": {"Vzz_1e21_V_per_m2": 1.13, "asymmetry": 0.83, "isotope": "67Zn", "quadrupole_coupling_size_MHz": 3.33, "highest_NQR_line_MHz": 0.907}, "Zn2": {"Vzz_1e21_V_per_m2": 2.26, "asymmetry": 0.46, "isotope": "67Zn", "quadrupole_coupling_size_MHz": 6.66, "highest_NQR_line_MHz": 1.92}, "In": {"Vzz_1e21_V_per_m2": -8.19, "asymmetry": 1.0, "isotope": "115In", "quadrupole_coupling_size_MHz": 153, "highest_NQR_line_MHz": 23.3}}}, "structure": {"cell": {"a": 4.647, "b": 12.007, "c": 15.997}, "sites": [["Sr", "4c", 0, 0.1385, 0.25], ["Sr", "8f", 0, 0.422, 0.1106], ["Zn", "4c", 0, 0.8447, 0.25], ["Zn", "8f", 0, 0.1045, 0.0324], ["In", "8f", 0, 0.2874, 0.5853]], "relaxed_in": "r²SCAN", "starting_structure": "a calculated one from the Alexandria database"}, "ground_state": {"method": "r²SCAN", "program": "dft", "energy_above_hull_meV_per_atom": 40, "magnetic_order": "none"}, "notes_on_the_results": {"notes": ["By Löwdin's projections, In's p orbital along the axis of Vzz holds 1.04 electrons, and the two across it 0.87 each on average. These counts move charge from anions to cations, so they compare only between sites with like neighbours, and to about 0.03 electron. In our tests an imbalance of under 0.2 electron followed the gradient poorly.", "At Sr1, Sr2, Zn1 and Zn2, a coarser mesh of k-points may change the gradient by up to a quarter, or by 0.04 × 10²¹ V/m² where it is small.", "Where the asymmetry is near 1, Vzz's sign and axis say little."]}, "run_times": {"this_property": ["r²SCAN single point with electric field gradients, 2 runs (16 atoms): 30 s (192 k-points) and 47 s (480 k-points) on 16 vCPUs (Intel Xeon).", "r²SCAN single point (16 atoms, 192 k-points): 39 s on 16 vCPUs (Intel Xeon).", "Together these used 31 vCPU-minutes."]}}